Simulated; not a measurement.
{"material": "amorphous Ti₀.₆Ta₀.₄O₁.₈₉N₀.₂₁ on GaN", "family": "amorphous insulators on GaN and silicon carbide", "design": {"channel": "GaN", "host": "Ti", "guest": "Ta", "share": 0.4, "nitrogen": 0.1}, "what": "one periodic stack of amorphous Ti₀.₆Ta₀.₄O₁.₈₉N₀.₂₁ and GaN(0001), with two interfaces", "formula": "Ga120Ta14Ti21H18N128O74", "method": "Quenched from the melt with the learned potential PET-MAD, and partly relaxed in r²SCAN with the channel's inner planes held. The barriers use this stack's line-up, HSE06 edges for the channel, and dielectric-dependent PBE0 edges for the vibrating glass. The channel is two mirrored halves, whose backs are capped with hydrogen and face each other across a gap.", "check_against_measurements": {"summary": "Barriers for holes were compared with 18 photoemission values from three groups, mostly of simple oxides on GaN. A change of insulator within one group's values was 0.63 eV off, against 1.03 eV for predicting no change, but among the metal oxides alone it was hardly better than predicting no change. Barriers for electrons failed the same check (1.6 eV off, no better than no change), and oxynitrides, the interface's own dipole and the other properties are unchecked.", "properties": {"barrier for holes": {"bar": "missed, with an error in a change of 0.63 eV, where 0.5 was allowed and predicting no change gives 1.03", "least_change_taken_as_resolved": "0.65 eV"}}, "failed": {"barrier for electrons": "an error in a change of 1.63 eV, against a bar of 0.50 and 1.60 for predicting no change"}}, "known_limit": "Against 12 measured cases on GaN and SiC, ten of this method's conduction edges were within about 0.8 eV, as often high as low. MgO's was about 3 eV too low, and that of an oxide of Al and Ti 1.5 eV too high. So a change in the barrier for electrons between insulators was no better than predicting none.", "caveats": ["By our own rule, a cell is partly crystallised if its cations' strongest Bragg peak is over half a perfect crystal's. Glassy ones have 0.15 to 0.4 of it, and some lie between.", "The hybrid's gaps of these glasses can miss those of real films by about 2 eV either way. Silica's is 9.9 eV against a measured 8.9 (Afanas'ev and Stesmans, 2000), and MgO's barriers on GaN are 2.3 eV for holes and 0.1 for electrons, against a measured 1.2 and 2.8 (Supardan and colleagues, 2019)."], "against_photoemission": "This very pair wasn't compared. In the check's TiO₂ on GaN, the insulator's conduction edge over the channel's valence edge is 0.53 eV above one group's measured value, and the barrier for holes is 0.34 eV above one group's measured value. Nitrogen moves the valence edge, and this design may miss by another amount.", "quench_ps": 13.8, "partly_crystallised": false, "strongest_bragg_peak_of_the_cations": 0.407, "barriers_ev": {"electrons": 0.563, "holes": 0.633}, "r2scan_gap_at_one_k_point_ev": 0.074, "largest_force_left_ev_angstrom": 0.126, "structure_from_learned_potential": {"lattice_angstrom": [[9.567, 5.524, 0.0], [-9.567, 5.524, 0.0], [0.0, 0.0, 45.396]], "sites_fractional": [["Ga", 0.9936, 0.4995, 0.6162], ["Ga", 0.1576, 0.8296, 0.617], ["Ga", 0.9912, 0.002, 0.6191], ["Ga", 0.1587, 0.332, 0.6174], ["Ga", 0.3266, 0.6695, 0.617], ["Ga", 0.3241, 0.1673, 0.6148], ["Ga", 0.4933, 0.5012, 0.6172], ["Ga", 0.66, 0.8322, 0.6163], ["Ga", 0.4906, 0.003, 0.6183], ["Ga", 0.6572, 0.3314, 0.6187], ["Ga", 0.8193, 0.6595, 0.6189], ["Ga", 0.825, 0.1665, 0.6185], ["N", 0.1598, 0.6646, 0.6028], ["N", 0.3237, 0.9988, 0.6033], ["N", 0.1571, 0.1652, 0.603], ["N", 0.3257, 0.5011, 0.6042], ["N", 0.4939, 0.8377, 0.604], ["N", 0.4947, 0.335, 0.6035], ["N", 0.6591, 0.6653, 0.6028], ["N", 0.8252, 0.0002, 0.6039], ["N", 0.6579, 0.1659, 0.6044], ["N", 0.8245, 0.4967, 0.6037], ["N", 0.9889, 0.831, 0.6062], ["N", 0.9937, 0.3321, 0.6035], ["Ga", 0.166, 0.6661, 0.5602], ["Ga", 0.3326, 0.9996, 0.5604], ["Ga", 0.1649, 0.1663, 0.5604], ["Ga", 0.3324, 0.5001, 0.5609], ["Ga", 0.4994, 0.8344, 0.5608], ["Ga", 0.5005, 0.3342, 0.5606], ["Ga", 0.6661, 0.6663, 0.5604], ["Ga", 0.8326, 0.0004, 0.561], ["Ga", 0.6658, 0.1667, 0.5612], ["Ga", 0.8318, 0.4995, 0.5609], ["Ga", 0.998, 0.8331, 0.5617], ["Ga", 0.9993, 0.333, 0.5607], ["N", 0.0, 0.5, 0.5468], ["N", 0.1667, 0.8333, 0.5468], ["N", 0.0, 0.0, 0.5468], ["N", 0.1667, 0.3333, 0.5468], ["N", 0.3333, 0.6667, 0.5468], ["N", 0.3333, 0.1667, 0.5468], ["N", 0.5, 0.5, 0.5468], ["N", 0.6667, 0.8333, 0.5468], ["N", 0.5, 0.0, 0.5468], ["N", 0.6667, 0.3333, 0.5468], ["N", 0.8333, 0.6667, 0.5468], ["N", 0.8333, 0.1667, 0.5468], ["Ga", 0.0, 0.5, 0.5036], ["Ga", 0.1667, 0.8333, 0.5036], ["Ga", 0.0, 0.0, 0.5036], ["Ga", 0.1667, 0.3333, 0.5036], ["Ga", 0.3333, 0.6667, 0.5036], ["Ga", 0.3333, 0.1667, 0.5036], ["Ga", 0.5, 0.5, 0.5036], ["Ga", 0.6667, 0.8333, 0.5036], ["Ga", 0.5, 0.0, 0.5036], ["Ga", 0.6667, 0.3333, 0.5036], ["Ga", 0.8333, 0.6667, 0.5036], ["Ga", 0.8333, 0.1667, 0.5036], ["N", 0.1667, 0.6667, 0.4895], ["N", 0.3333, 1.0, 0.4895], ["N", 0.1667, 0.1667, 0.4895], ["N", 0.3333, 0.5, 0.4895], ["N", 0.5, 0.8333, 0.4895], ["N", 0.5, 0.3333, 0.4895], ["N", 0.6667, 0.6667, 0.4895], ["N", 0.8333, 1.0, 0.4895], ["N", 0.6667, 0.1667, 0.4895], ["N", 0.8333, 0.5, 0.4895], ["N", 0.0, 0.8333, 0.4895], ["N", 1.0, 0.3333, 0.4895], ["Ga", 0.1667, 0.6667, 0.4464], ["Ga", 0.3333, 1.0, 0.4464], ["Ga", 0.1667, 0.1667, 0.4464], ["Ga", 0.3333, 0.5, 0.4464], ["Ga", 0.5, 0.8333, 0.4464], ["Ga", 0.5, 0.3333, 0.4464], ["Ga", 0.6667, 0.6667, 0.4464], ["Ga", 0.8333, 1.0, 0.4464], ["Ga", 0.6667, 0.1667, 0.4464], ["Ga", 0.8333, 0.5, 0.4464], ["Ga", 0.0, 0.8333, 0.4464], ["Ga", 1.0, 0.3333, 0.4464], ["N", 0.0, 0.5, 0.4323], ["N", 0.1667, 0.8333, 0.4323], ["N", 0.0, 0.0, 0.4323], ["N", 0.1667, 0.3333, 0.4323], ["N", 0.3333, 0.6667, 0.4323], ["N", 0.3333, 0.1667, 0.4323], ["N", 0.5, 0.5, 0.4323], ["N", 0.6667, 0.8333, 0.4323], ["N", 0.5, 0.0, 0.4323], ["N", 0.6667, 0.3333, 0.4323], ["N", 0.8333, 0.6667, 0.4323], ["N", 0.8333, 0.1667, 0.4323], ["Ga", 0.0, 0.5, 0.3892], ["Ga", 0.1667, 0.8333, 0.3892], ["Ga", 0.0, 0.0, 0.3892], ["Ga", 0.1667, 0.3333, 0.3892], ["Ga", 0.3333, 0.6667, 0.3892], ["Ga", 0.3333, 0.1667, 0.3892], ["Ga", 0.5, 0.5, 0.3892], ["Ga", 0.6667, 0.8333, 0.3892], ["Ga", 0.5, 0.0, 0.3892], ["Ga", 0.6667, 0.3333, 0.3892], ["Ga", 0.8333, 0.6667, 0.3892], ["Ga", 0.8333, 0.1667, 0.3892], ["N", 0.1667, 0.6667, 0.3751], ["N", 0.3333, 1.0, 0.3751], ["N", 0.1667, 0.1667, 0.3751], ["N", 0.3333, 0.5, 0.3751], ["N", 0.5, 0.8333, 0.3751], ["N", 0.5, 0.3333, 0.3751], ["N", 0.6667, 0.6667, 0.3751], ["N", 0.8333, 1.0, 0.3751], ["N", 0.6667, 0.1667, 0.3751], ["N", 0.8333, 0.5, 0.3751], ["N", 0.0, 0.8333, 0.3751], ["N", 1.0, 0.3333, 0.3751], ["H", 0.3333, 1.0, 0.3527], ["H", 0.1667, 0.1667, 0.3527], ["H", 0.3333, 0.5, 0.3527], ["H", 0.5, 0.8333, 0.3527], ["H", 0.6667, 0.6667, 0.3527], ["H", 0.6667, 0.1667, 0.3527], ["H", 0.8333, 0.5, 0.3527], ["H", 0.0, 0.8333, 0.3527], ["H", 1.0, 0.3333, 0.3527], ["Ga", 0.9989, 0.5025, 0.001], ["Ga", 0.1648, 0.836, 0.0019], ["Ga", 0.0001, 0.0026, 0.0001], ["Ga", 0.1699, 0.3403, 0.0001], ["Ga", 0.3326, 0.6711, 0.9998], ["Ga", 0.3299, 0.1671, 0.0023], ["Ga", 0.5022, 0.5012, 0.0024], ["Ga", 0.6626, 0.8319, 1.0], ["Ga", 0.497, 0.9996, 0.0009], ["Ga", 0.671, 0.3347, 0.9996], ["Ga", 0.8326, 0.6683, 0.0019], ["Ga", 0.8333, 0.1677, 0.999], ["N", 0.1651, 0.6686, 0.0141], ["N", 0.3312, 0.0012, 0.0147], ["N", 0.1642, 0.1715, 0.0145], ["N", 0.3367, 0.5064, 0.0142], ["N", 0.4987, 0.8342, 0.0142], ["N", 0.5023, 0.332, 0.014], ["N", 0.6664, 0.6691, 0.0146], ["N", 0.8308, 0.9998, 0.0124], ["N", 0.6658, 0.1663, 0.0131], ["N", 0.833, 0.4998, 0.015], ["N", 0.9992, 0.8364, 0.0148], ["N", 0.0004, 0.3355, 0.0132], ["Ga", 0.1666, 0.6667, 0.0575], ["Ga", 0.3332, 0.0, 0.0579], ["Ga", 0.1659, 0.1674, 0.0576], ["Ga", 0.3336, 0.501, 0.0575], ["Ga", 0.4998, 0.833, 0.0574], ["Ga", 0.5009, 0.333, 0.0575], ["Ga", 0.6669, 0.6674, 0.0578], ["Ga", 0.833, 0.0, 0.0567], ["Ga", 0.6668, 0.1669, 0.057], ["Ga", 0.8333, 0.4996, 0.0578], ["Ga", 0.0001, 0.834, 0.0577], ["Ga", 0.0002, 0.3335, 0.057], ["N", 0.0, 0.5, 0.0713], ["N", 0.1667, 0.8333, 0.0713], ["N", 0.0, 0.0, 0.0713], ["N", 0.1667, 0.3333, 0.0713], ["N", 0.3333, 0.6667, 0.0713], ["N", 0.3333, 0.1667, 0.0713], ["N", 0.5, 0.5, 0.0713], ["N", 0.6667, 0.8333, 0.0713], ["N", 0.5, 0.0, 0.0713], ["N", 0.6667, 0.3333, 0.0713], ["N", 0.8333, 0.6667, 0.0713], ["N", 0.8333, 0.1667, 0.0713], ["Ga", 0.0, 0.5, 0.1144], ["Ga", 0.1667, 0.8333, 0.1144], ["Ga", 0.0, 0.0, 0.1144], ["Ga", 0.1667, 0.3333, 0.1144], ["Ga", 0.3333, 0.6667, 0.1144], ["Ga", 0.3333, 0.1667, 0.1144], ["Ga", 0.5, 0.5, 0.1144], ["Ga", 0.6667, 0.8333, 0.1144], ["Ga", 0.5, 0.0, 0.1144], ["Ga", 0.6667, 0.3333, 0.1144], ["Ga", 0.8333, 0.6667, 0.1144], ["Ga", 0.8333, 0.1667, 0.1144], ["N", 0.1667, 0.6667, 0.1285], ["N", 0.3333, 1.0, 0.1285], ["N", 0.1667, 0.1667, 0.1285], ["N", 0.3333, 0.5, 0.1285], ["N", 0.5, 0.8333, 0.1285], ["N", 0.5, 0.3333, 0.1285], ["N", 0.6667, 0.6667, 0.1285], ["N", 0.8333, 1.0, 0.1285], ["N", 0.6667, 0.1667, 0.1285], ["N", 0.8333, 0.5, 0.1285], ["N", 0.0, 0.8333, 0.1285], ["N", 1.0, 0.3333, 0.1285], ["Ga", 0.1667, 0.6667, 0.1716], ["Ga", 0.3333, 1.0, 0.1716], ["Ga", 0.1667, 0.1667, 0.1716], ["Ga", 0.3333, 0.5, 0.1716], ["Ga", 0.5, 0.8333, 0.1716], ["Ga", 0.5, 0.3333, 0.1716], ["Ga", 0.6667, 0.6667, 0.1716], ["Ga", 0.8333, 1.0, 0.1716], ["Ga", 0.6667, 0.1667, 0.1716], ["Ga", 0.8333, 0.5, 0.1716], ["Ga", 0.0, 0.8333, 0.1716], ["Ga", 1.0, 0.3333, 0.1716], ["N", 0.0, 0.5, 0.1857], ["N", 0.1667, 0.8333, 0.1857], ["N", 0.0, 0.0, 0.1857], ["N", 0.1667, 0.3333, 0.1857], ["N", 0.3333, 0.6667, 0.1857], ["N", 0.3333, 0.1667, 0.1857], ["N", 0.5, 0.5, 0.1857], ["N", 0.6667, 0.8333, 0.1857], ["N", 0.5, 0.0, 0.1857], ["N", 0.6667, 0.3333, 0.1857], ["N", 0.8333, 0.6667, 0.1857], ["N", 0.8333, 0.1667, 0.1857], ["Ga", 0.0, 0.5, 0.2288], ["Ga", 0.1667, 0.8333, 0.2288], ["Ga", 0.0, 0.0, 0.2288], ["Ga", 0.1667, 0.3333, 0.2288], ["Ga", 0.3333, 0.6667, 0.2288], ["Ga", 0.3333, 0.1667, 0.2288], ["Ga", 0.5, 0.5, 0.2288], ["Ga", 0.6667, 0.8333, 0.2288], ["Ga", 0.5, 0.0, 0.2288], ["Ga", 0.6667, 0.3333, 0.2288], ["Ga", 0.8333, 0.6667, 0.2288], ["Ga", 0.8333, 0.1667, 0.2288], ["N", 0.1667, 0.6667, 0.2429], ["N", 0.3333, 1.0, 0.2429], ["N", 0.1667, 0.1667, 0.2429], ["N", 0.3333, 0.5, 0.2429], ["N", 0.5, 0.8333, 0.2429], ["N", 0.5, 0.3333, 0.2429], ["N", 0.6667, 0.6667, 0.2429], ["N", 0.8333, 1.0, 0.2429], ["N", 0.6667, 0.1667, 0.2429], ["N", 0.8333, 0.5, 0.2429], ["N", 0.0, 0.8333, 0.2429], ["N", 1.0, 0.3333, 0.2429], ["H", 0.3333, 1.0, 0.2654], ["H", 0.1667, 0.1667, 0.2654], ["H", 0.3333, 0.5, 0.2654], ["H", 0.5, 0.8333, 0.2654], ["H", 0.6667, 0.6667, 0.2654], ["H", 0.6667, 0.1667, 0.2654], ["H", 0.8333, 0.5, 0.2654], ["H", 0.0, 0.8333, 0.2654], ["H", 1.0, 0.3333, 0.2654], ["Ta", 0.3186, 0.8422, 0.6817], ["O", 0.8874, 0.7448, 0.8011], ["O", 0.7703, 0.4545, 0.7054], ["O", 0.979, 0.0386, 0.6583], ["Ta", 0.5864, 0.764, 0.9202], ["O", 0.3155, 0.8867, 0.7717], ["O", 0.951, 0.5264, 0.8605], ["Ti", 0.8266, 0.7422, 0.8962], ["Ta", 0.2299, 0.9441, 0.7376], ["O", 0.7658, 0.2685, 0.8993], ["O", 0.211, 0.3862, 0.9597], ["O", 0.0247, 0.3822, 0.9136], ["O", 0.1533, 0.2361, 0.7118], ["O", 0.8413, 0.0368, 0.7118], ["O", 0.7102, 0.356, 0.9572], ["O", 0.7084, 0.0391, 0.8602], ["Ti", 0.6484, 0.482, 0.6842], ["O", 0.9243, 0.266, 0.8346], ["O", 0.0024, 0.0699, 0.7588], ["O", 0.6946, 0.2888, 0.8391], ["O", 0.0069, 0.8351, 0.9127], ["O", 0.4566, 0.0163, 0.6599], ["O", 0.3271, 0.1914, 0.6553], ["O", 0.3484, 0.7019, 0.6583], ["O", 0.0674, 0.3347, 0.7692], ["O", 0.3257, 0.5148, 0.6992], ["Ti", 0.7161, 0.4072, 0.7861], ["O", 0.5183, 0.5919, 0.8533], ["Ti", 0.8374, 0.3292, 0.8628], ["O", 0.2144, 0.319, 0.8538], ["N", 0.2815, 0.0414, 0.8211], ["O", 0.4701, 0.4983, 0.6583], ["O", 0.7257, 0.8558, 0.8238], ["Ti", 0.4203, 0.1546, 0.6823], ["Ti", 0.455, 0.8798, 0.7427], ["O", 0.7224, 0.5359, 0.7597], ["Ta", 0.1983, 0.5204, 0.9302], ["O", 0.3373, 0.8242, 0.8554], ["Ti", 0.302, 0.3574, 0.685], ["O", 0.6462, 0.6239, 0.914], ["O", 0.8373, 0.1875, 0.958], ["Ta", 0.6688, 0.6608, 0.8276], ["N", 0.7431, 0.795, 0.7535], ["Ta", 0.807, 0.9884, 0.7517], ["O", 0.4888, 0.8247, 0.703], ["O", 0.3077, 0.6824, 0.9587], ["O", 0.6278, 0.9802, 0.7557], ["Ta", 0.4974, 0.6782, 0.6823], ["O", 0.3695, 0.4134, 0.7517], ["O", 0.0362, 0.8219, 0.7439], ["Ta", 0.5266, 0.5953, 0.7524], ["Ta", 0.1808, 0.2437, 0.7567], ["Ta", 0.4881, 0.1764, 0.8297], ["N", 0.3881, 0.6009, 0.9083], ["Ti", 0.3326, 0.49, 0.8676], ["O", 0.4983, 0.8737, 0.9061], ["Ti", 0.5173, 0.9599, 0.8676], ["O", 0.6272, 0.8043, 0.9589], ["O", 0.7579, 0.6025, 0.6572], ["N", 0.5007, 0.3276, 0.9167], ["O", 0.4577, 0.9685, 0.9611], ["O", 0.1132, 0.7476, 0.831], ["Ta", 0.8405, 0.0494, 0.8319], ["N", 0.8369, 0.197, 0.6596], ["Ti", 0.2015, 0.1712, 0.8338], ["Ti", 0.1595, 0.6688, 0.8685], ["O", 0.596, 0.6118, 0.7097], ["O", 0.836, 0.5616, 0.9099], ["Ti", 0.2965, 0.8913, 0.8151], ["O", 0.5101, 0.4747, 0.9612], ["O", 0.1526, 0.3184, 0.6587], ["O", 0.7763, 0.2922, 0.77], ["O", 0.2991, 0.1639, 0.9615], ["O", 0.0063, 0.5128, 0.9576], ["Ti", 0.354, 0.334, 0.9395], ["O", 0.394, 0.247, 0.8558], ["N", 0.8373, 0.6473, 0.9611], ["O", 0.532, 0.2757, 0.7939], ["O", 0.7556, 0.8644, 0.8979], ["O", 0.92, 0.4938, 0.801], ["N", 0.165, 0.6773, 0.9102], ["O", 0.4993, 0.0079, 0.8224], ["O", 0.6389, 0.3142, 0.6609], ["Ti", 0.8634, 0.7285, 0.7619], ["O", 0.7146, 0.5136, 0.8217], ["Ti", 0.6676, 0.4822, 0.9377], ["O", 0.9592, 0.3275, 0.7066], ["Ti", 0.9247, 0.3139, 0.7911], ["O", 0.2135, 0.5515, 0.8571], ["O", 0.1742, 0.8017, 0.6562], ["Ti", 0.9241, 0.6229, 0.8276], ["O", 0.6338, 0.7918, 0.6559], ["O", 0.1572, 0.8374, 0.9587], ["O", 0.2474, 0.9984, 0.696], ["O", 0.4579, 0.32, 0.7003], ["O", 0.5577, 0.6007, 0.7939], ["Ta", 0.851, 0.3629, 0.6814], ["Ti", 0.3904, 0.1743, 0.8953], ["O", 0.8353, 0.1013, 0.792], ["Ti", 0.1513, 0.0132, 0.9365], ["O", 0.0072, 0.0532, 0.8404], ["Ta", 0.9883, 0.6708, 0.9378], ["O", 0.3086, 0.9915, 0.915], ["O", 0.0192, 0.0046, 0.9594], ["O", 0.2551, 0.1137, 0.7509], ["O", 0.2212, 0.1641, 0.9098], ["O", 0.2345, 0.7709, 0.7184], ["O", 0.4999, 0.1079, 0.874], ["N", 0.3182, 0.4469, 0.9087], ["O", 0.8322, 0.712, 0.8576], ["Ta", 0.9704, 0.1693, 0.6832], ["O", 0.9754, 0.499, 0.6568], ["Ti", 0.3351, 0.859, 0.9353], ["Ti", 0.8565, 0.3225, 0.9351], ["O", 0.2182, 0.2385, 0.7982], ["O", 0.4424, 0.0181, 0.7216], ["O", 0.4402, 0.6971, 0.7524]]}, "structure_after_r2scan": {"lattice_angstrom": [[9.567, 5.524, 0.0], [-9.567, 5.524, 0.0], [0.0, 0.0, 45.396]], "sites_fractional": [["Ga", 0.9976, 0.4988, 0.6161], ["Ga", 0.1629, 0.8287, 0.6177], ["Ga", 0.9953, 0.0007, 0.6192], ["Ga", 0.1627, 0.3311, 0.6177], ["Ga", 0.3309, 0.6681, 0.6175], ["Ga", 0.3278, 0.1663, 0.6153], ["Ga", 0.4976, 0.4998, 0.6171], ["Ga", 0.6641, 0.8311, 0.6164], ["Ga", 0.4954, 0.0021, 0.6183], ["Ga", 0.6616, 0.3306, 0.6186], ["Ga", 0.8236, 0.6589, 0.6191], ["Ga", 0.8292, 0.1655, 0.6191], ["N", 0.1644, 0.6639, 0.6029], ["N", 0.3279, 0.9983, 0.6036], ["N", 0.161, 0.1645, 0.6032], ["N", 0.3295, 0.4999, 0.6043], ["N", 0.4976, 0.8365, 0.6041], ["N", 0.4982, 0.3335, 0.6035], ["N", 0.6633, 0.6642, 0.6027], ["N", 0.8294, 0.9995, 0.604], ["N", 0.6625, 0.1653, 0.6044], ["N", 0.8284, 0.4961, 0.6037], ["N", 0.9938, 0.8301, 0.6064], ["N", 0.9976, 0.3313, 0.6036], ["Ga", 0.1666, 0.6662, 0.5604], ["Ga", 0.333, 0.9995, 0.5607], ["Ga", 0.1654, 0.1663, 0.5605], ["Ga", 0.3327, 0.5, 0.561], ["Ga", 0.4999, 0.8343, 0.5609], ["Ga", 0.5008, 0.334, 0.5606], ["Ga", 0.6666, 0.6662, 0.5604], ["Ga", 0.8331, 0.0005, 0.5611], ["Ga", 0.6664, 0.1666, 0.5612], ["Ga", 0.8322, 0.4995, 0.5609], ["Ga", 0.9987, 0.8329, 0.5619], ["Ga", 0.9997, 0.3328, 0.5609], ["N", 0.0, 0.5, 0.5468], ["N", 0.1667, 0.8333, 0.5468], ["N", 0.0, 0.0, 0.5468], ["N", 0.1667, 0.3333, 0.5468], ["N", 0.3333, 0.6667, 0.5468], ["N", 0.3333, 0.1667, 0.5468], ["N", 0.5, 0.5, 0.5468], ["N", 0.6667, 0.8333, 0.5468], ["N", 0.5, 0.0, 0.5468], ["N", 0.6667, 0.3333, 0.5468], ["N", 0.8333, 0.6667, 0.5468], ["N", 0.8333, 0.1667, 0.5468], ["Ga", 0.0, 0.5, 0.5036], ["Ga", 0.1667, 0.8333, 0.5036], ["Ga", 0.0, 0.0, 0.5036], ["Ga", 0.1667, 0.3333, 0.5036], ["Ga", 0.3333, 0.6667, 0.5036], ["Ga", 0.3333, 0.1667, 0.5036], ["Ga", 0.5, 0.5, 0.5036], ["Ga", 0.6667, 0.8333, 0.5036], ["Ga", 0.5, 0.0, 0.5036], ["Ga", 0.6667, 0.3333, 0.5036], ["Ga", 0.8333, 0.6667, 0.5036], ["Ga", 0.8333, 0.1667, 0.5036], ["N", 0.1667, 0.6667, 0.4895], ["N", 0.3333, 1.0, 0.4895], ["N", 0.1667, 0.1667, 0.4895], ["N", 0.3333, 0.5, 0.4895], ["N", 0.5, 0.8333, 0.4895], ["N", 0.5, 0.3333, 0.4895], ["N", 0.6667, 0.6667, 0.4895], ["N", 0.8333, 1.0, 0.4895], ["N", 0.6667, 0.1667, 0.4895], ["N", 0.8333, 0.5, 0.4895], ["N", 0.0, 0.8333, 0.4895], ["N", 1.0, 0.3333, 0.4895], ["Ga", 0.1667, 0.6667, 0.4464], ["Ga", 0.3333, 1.0, 0.4464], ["Ga", 0.1667, 0.1667, 0.4464], ["Ga", 0.3333, 0.5, 0.4464], ["Ga", 0.5, 0.8333, 0.4464], ["Ga", 0.5, 0.3333, 0.4464], ["Ga", 0.6667, 0.6667, 0.4464], ["Ga", 0.8333, 1.0, 0.4464], ["Ga", 0.6667, 0.1667, 0.4464], ["Ga", 0.8333, 0.5, 0.4464], ["Ga", 0.0, 0.8333, 0.4464], ["Ga", 1.0, 0.3333, 0.4464], ["N", 0.0, 0.5, 0.4323], ["N", 0.1667, 0.8333, 0.4323], ["N", 0.0, 0.0, 0.4323], ["N", 0.1667, 0.3333, 0.4323], ["N", 0.3333, 0.6667, 0.4323], ["N", 0.3333, 0.1667, 0.4323], ["N", 0.5, 0.5, 0.4323], ["N", 0.6667, 0.8333, 0.4323], ["N", 0.5, 0.0, 0.4323], ["N", 0.6667, 0.3333, 0.4323], ["N", 0.8333, 0.6667, 0.4323], ["N", 0.8333, 0.1667, 0.4323], ["Ga", 0.0, 0.5, 0.3892], ["Ga", 0.1667, 0.8333, 0.3892], ["Ga", 0.0, 0.0, 0.3892], ["Ga", 0.1667, 0.3333, 0.3892], ["Ga", 0.3333, 0.6667, 0.3892], ["Ga", 0.3333, 0.1667, 0.3892], ["Ga", 0.5, 0.5, 0.3892], ["Ga", 0.6667, 0.8333, 0.3892], ["Ga", 0.5, 0.0, 0.3892], ["Ga", 0.6667, 0.3333, 0.3892], ["Ga", 0.8333, 0.6667, 0.3892], ["Ga", 0.8333, 0.1667, 0.3892], ["N", 0.1667, 0.6667, 0.3751], ["N", 0.3333, 1.0, 0.3751], ["N", 0.1667, 0.1667, 0.3751], ["N", 0.3333, 0.5, 0.3751], ["N", 0.5, 0.8333, 0.3751], ["N", 0.5, 0.3333, 0.3751], ["N", 0.6667, 0.6667, 0.3751], ["N", 0.8333, 1.0, 0.3751], ["N", 0.6667, 0.1667, 0.3751], ["N", 0.8333, 0.5, 0.3751], ["N", 0.0, 0.8333, 0.3751], ["N", 1.0, 0.3333, 0.3751], ["H", 0.3333, 1.0, 0.3527], ["H", 0.1667, 0.1667, 0.3527], ["H", 0.3333, 0.5, 0.3527], ["H", 0.5, 0.8333, 0.3527], ["H", 0.6667, 0.6667, 0.3527], ["H", 0.6667, 0.1667, 0.3527], ["H", 0.8333, 0.5, 0.3527], ["H", 0.0, 0.8333, 0.3527], ["H", 1.0, 0.3333, 0.3527], ["Ga", 0.0029, 0.5022, 0.0004], ["Ga", 0.1692, 0.8357, 0.001], ["Ga", 0.0052, 0.0026, 0.9995], ["Ga", 0.1739, 0.3397, 0.9994], ["Ga", 0.3369, 0.67, 0.9995], ["Ga", 0.3352, 0.1669, 0.0021], ["Ga", 0.5061, 0.4996, 0.0015], ["Ga", 0.6669, 0.8313, 1.0], ["Ga", 0.5008, 0.9987, 0.0006], ["Ga", 0.6762, 0.3347, 0.9992], ["Ga", 0.8383, 0.6686, 0.0017], ["Ga", 0.8379, 0.1677, 0.9991], ["N", 0.1693, 0.6684, 0.0141], ["N", 0.3351, 0.0002, 0.0148], ["N", 0.1689, 0.1719, 0.0144], ["N", 0.3411, 0.5055, 0.0142], ["N", 0.5028, 0.8334, 0.0144], ["N", 0.507, 0.3315, 0.0143], ["N", 0.6705, 0.6682, 0.0145], ["N", 0.8354, 0.9996, 0.0126], ["N", 0.6697, 0.1654, 0.0132], ["N", 0.8374, 0.4992, 0.0153], ["N", 0.005, 0.8377, 0.015], ["N", 0.0045, 0.3355, 0.0135], ["Ga", 0.1669, 0.6668, 0.0572], ["Ga", 0.3334, 0.9998, 0.0576], ["Ga", 0.1664, 0.1675, 0.0572], ["Ga", 0.3342, 0.5009, 0.0571], ["Ga", 0.5001, 0.833, 0.0572], ["Ga", 0.5015, 0.333, 0.0573], ["Ga", 0.6671, 0.6671, 0.0574], ["Ga", 0.8337, 1.0, 0.0565], ["Ga", 0.6671, 0.1668, 0.0567], ["Ga", 0.8338, 0.4995, 0.0576], ["Ga", 0.0009, 0.8342, 0.0575], ["Ga", 0.0008, 0.3338, 0.0568], ["N", 0.0, 0.5, 0.0713], ["N", 0.1667, 0.8333, 0.0713], ["N", 0.0, 0.0, 0.0713], ["N", 0.1667, 0.3333, 0.0713], ["N", 0.3333, 0.6667, 0.0713], ["N", 0.3333, 0.1667, 0.0713], ["N", 0.5, 0.5, 0.0713], ["N", 0.6667, 0.8333, 0.0713], ["N", 0.5, 0.0, 0.0713], ["N", 0.6667, 0.3333, 0.0713], ["N", 0.8333, 0.6667, 0.0713], ["N", 0.8333, 0.1667, 0.0713], ["Ga", 0.0, 0.5, 0.1144], ["Ga", 0.1667, 0.8333, 0.1144], ["Ga", 0.0, 0.0, 0.1144], ["Ga", 0.1667, 0.3333, 0.1144], ["Ga", 0.3333, 0.6667, 0.1144], ["Ga", 0.3333, 0.1667, 0.1144], ["Ga", 0.5, 0.5, 0.1144], ["Ga", 0.6667, 0.8333, 0.1144], ["Ga", 0.5, 0.0, 0.1144], ["Ga", 0.6667, 0.3333, 0.1144], ["Ga", 0.8333, 0.6667, 0.1144], ["Ga", 0.8333, 0.1667, 0.1144], ["N", 0.1667, 0.6667, 0.1285], ["N", 0.3333, 1.0, 0.1285], ["N", 0.1667, 0.1667, 0.1285], ["N", 0.3333, 0.5, 0.1285], ["N", 0.5, 0.8333, 0.1285], ["N", 0.5, 0.3333, 0.1285], ["N", 0.6667, 0.6667, 0.1285], ["N", 0.8333, 1.0, 0.1285], ["N", 0.6667, 0.1667, 0.1285], ["N", 0.8333, 0.5, 0.1285], ["N", 0.0, 0.8333, 0.1285], ["N", 1.0, 0.3333, 0.1285], ["Ga", 0.1667, 0.6667, 0.1716], ["Ga", 0.3333, 1.0, 0.1716], ["Ga", 0.1667, 0.1667, 0.1716], ["Ga", 0.3333, 0.5, 0.1716], ["Ga", 0.5, 0.8333, 0.1716], ["Ga", 0.5, 0.3333, 0.1716], ["Ga", 0.6667, 0.6667, 0.1716], ["Ga", 0.8333, 1.0, 0.1716], ["Ga", 0.6667, 0.1667, 0.1716], ["Ga", 0.8333, 0.5, 0.1716], ["Ga", 0.0, 0.8333, 0.1716], ["Ga", 1.0, 0.3333, 0.1716], ["N", 0.0, 0.5, 0.1857], ["N", 0.1667, 0.8333, 0.1857], ["N", 0.0, 0.0, 0.1857], ["N", 0.1667, 0.3333, 0.1857], ["N", 0.3333, 0.6667, 0.1857], ["N", 0.3333, 0.1667, 0.1857], ["N", 0.5, 0.5, 0.1857], ["N", 0.6667, 0.8333, 0.1857], ["N", 0.5, 0.0, 0.1857], ["N", 0.6667, 0.3333, 0.1857], ["N", 0.8333, 0.6667, 0.1857], ["N", 0.8333, 0.1667, 0.1857], ["Ga", 0.0, 0.5, 0.2288], ["Ga", 0.1667, 0.8333, 0.2288], ["Ga", 0.0, 0.0, 0.2288], ["Ga", 0.1667, 0.3333, 0.2288], ["Ga", 0.3333, 0.6667, 0.2288], ["Ga", 0.3333, 0.1667, 0.2288], ["Ga", 0.5, 0.5, 0.2288], ["Ga", 0.6667, 0.8333, 0.2288], ["Ga", 0.5, 0.0, 0.2288], ["Ga", 0.6667, 0.3333, 0.2288], ["Ga", 0.8333, 0.6667, 0.2288], ["Ga", 0.8333, 0.1667, 0.2288], ["N", 0.1667, 0.6667, 0.2429], ["N", 0.3333, 1.0, 0.2429], ["N", 0.1667, 0.1667, 0.2429], ["N", 0.3333, 0.5, 0.2429], ["N", 0.5, 0.8333, 0.2429], ["N", 0.5, 0.3333, 0.2429], ["N", 0.6667, 0.6667, 0.2429], ["N", 0.8333, 1.0, 0.2429], ["N", 0.6667, 0.1667, 0.2429], ["N", 0.8333, 0.5, 0.2429], ["N", 0.0, 0.8333, 0.2429], ["N", 1.0, 0.3333, 0.2429], ["H", 0.3333, 1.0, 0.2654], ["H", 0.1667, 0.1667, 0.2654], ["H", 0.3333, 0.5, 0.2654], ["H", 0.5, 0.8333, 0.2654], ["H", 0.6667, 0.6667, 0.2654], ["H", 0.6667, 0.1667, 0.2654], ["H", 0.8333, 0.5, 0.2654], ["H", 0.0, 0.8333, 0.2654], ["H", 1.0, 0.3333, 0.2654], ["Ta", 0.3327, 0.8399, 0.6818], ["O", 0.9058, 0.7415, 0.8011], ["O", 0.7806, 0.4492, 0.7053], ["O", 0.9875, 0.0347, 0.6586], ["Ta", 0.6037, 0.7655, 0.9203], ["O", 0.338, 0.8853, 0.7716], ["O", 0.9692, 0.5242, 0.8613], ["Ti", 0.8409, 0.7395, 0.8959], ["Ta", 0.2522, 0.9436, 0.7387], ["O", 0.7796, 0.2646, 0.8998], ["O", 0.2154, 0.384, 0.9599], ["O", 0.0379, 0.3851, 0.913], ["O", 0.167, 0.2323, 0.7117], ["O", 0.8617, 0.0411, 0.7132], ["O", 0.725, 0.3551, 0.9584], ["O", 0.7332, 0.04, 0.8608], ["Ti", 0.661, 0.4802, 0.6842], ["O", 0.9469, 0.2639, 0.835], ["O", 0.0243, 0.0653, 0.7595], ["O", 0.7162, 0.2851, 0.8399], ["O", 0.0187, 0.8338, 0.9123], ["O", 0.4708, 0.0158, 0.6599], ["O", 0.3339, 0.1888, 0.6557], ["O", 0.3598, 0.6974, 0.6585], ["O", 0.0895, 0.3321, 0.7696], ["O", 0.341, 0.5119, 0.6996], ["Ti", 0.7368, 0.4039, 0.7855], ["O", 0.5448, 0.5969, 0.8542], ["Ti", 0.86, 0.3264, 0.8641], ["O", 0.2447, 0.3183, 0.8545], ["N", 0.3006, 0.0353, 0.8233], ["O", 0.4818, 0.4971, 0.6581], ["O", 0.7504, 0.8545, 0.8241], ["Ti", 0.4333, 0.1539, 0.6818], ["Ti", 0.4771, 0.8783, 0.7429], ["O", 0.7418, 0.5353, 0.7594], ["Ta", 0.2128, 0.516, 0.9302], ["O", 0.3548, 0.8208, 0.8558], ["Ti", 0.3121, 0.3524, 0.6852], ["O", 0.6619, 0.6245, 0.9151], ["O", 0.8519, 0.1884, 0.9586], ["Ta", 0.691, 0.66, 0.8275], ["N", 0.764, 0.7947, 0.754], ["Ta", 0.8291, 0.9888, 0.7529], ["O", 0.5028, 0.8212, 0.7029], ["O", 0.3179, 0.6787, 0.9589], ["O", 0.6481, 0.9785, 0.7564], ["Ta", 0.5119, 0.6748, 0.6824], ["O", 0.3888, 0.4113, 0.7519], ["O", 0.0599, 0.8216, 0.7451], ["Ta", 0.5469, 0.592, 0.7529], ["Ta", 0.2002, 0.2415, 0.7577], ["Ta", 0.5149, 0.1745, 0.8298], ["N", 0.4059, 0.6015, 0.909], ["Ti", 0.3559, 0.4921, 0.8679], ["O", 0.5149, 0.8732, 0.9063], ["Ti", 0.5391, 0.9569, 0.8673], ["O", 0.6409, 0.8064, 0.9592], ["O", 0.7709, 0.6042, 0.6578], ["N", 0.5245, 0.3213, 0.916], ["O", 0.4679, 0.9669, 0.9611], ["O", 0.1323, 0.7407, 0.8303], ["Ta", 0.8653, 0.0492, 0.8328], ["N", 0.8453, 0.1934, 0.6603], ["Ti", 0.2259, 0.1687, 0.8343], ["Ti", 0.179, 0.6675, 0.8688], ["O", 0.6126, 0.6115, 0.7094], ["O", 0.8499, 0.5594, 0.91], ["Ti", 0.3166, 0.8867, 0.8159], ["O", 0.5209, 0.4678, 0.9617], ["O", 0.1619, 0.3163, 0.6589], ["O", 0.7971, 0.2871, 0.7701], ["O", 0.3157, 0.1598, 0.9618], ["O", 0.0175, 0.5099, 0.9579], ["Ti", 0.3714, 0.3243, 0.9372], ["O", 0.4233, 0.2496, 0.8548], ["N", 0.8596, 0.6542, 0.962], ["O", 0.5549, 0.2697, 0.7934], ["O", 0.771, 0.8622, 0.8974], ["O", 0.9394, 0.4872, 0.8013], ["N", 0.1843, 0.6791, 0.9104], ["O", 0.5201, 0.0017, 0.8226], ["O", 0.6463, 0.3136, 0.6605], ["Ti", 0.8841, 0.7274, 0.7621], ["O", 0.7337, 0.5091, 0.8208], ["Ti", 0.6702, 0.4732, 0.9365], ["O", 0.9792, 0.3323, 0.7058], ["Ti", 0.9456, 0.3125, 0.7917], ["O", 0.2298, 0.5455, 0.8585], ["O", 0.1877, 0.8024, 0.6565], ["Ti", 0.9418, 0.617, 0.8282], ["O", 0.6459, 0.7917, 0.6558], ["O", 0.171, 0.837, 0.9587], ["O", 0.2677, 0.9982, 0.6966], ["O", 0.4702, 0.319, 0.7001], ["O", 0.5753, 0.597, 0.7942], ["Ta", 0.8652, 0.3621, 0.6816], ["Ti", 0.4052, 0.1699, 0.8938], ["O", 0.8578, 0.0984, 0.7926], ["Ti", 0.1647, 0.0132, 0.9366], ["O", 0.0309, 0.0534, 0.8422], ["Ta", 0.9993, 0.6691, 0.9375], ["O", 0.3213, 0.9879, 0.9145], ["O", 0.0309, 0.0044, 0.9596], ["O", 0.2777, 0.1138, 0.7512], ["O", 0.2361, 0.1607, 0.9093], ["O", 0.2497, 0.7688, 0.7181], ["O", 0.517, 0.101, 0.8741], ["N", 0.338, 0.4498, 0.9092], ["O", 0.8504, 0.7045, 0.8574], ["Ta", 0.9837, 0.1673, 0.6834], ["O", 0.9842, 0.4988, 0.6566], ["Ti", 0.3475, 0.8579, 0.9343], ["Ti", 0.8685, 0.3228, 0.9356], ["O", 0.2408, 0.2366, 0.7983], ["O", 0.4619, 0.0148, 0.722], ["O", 0.4621, 0.6954, 0.7529]]}, "definitions": "The barrier for holes is the channel's valence edge less the insulator's, and that for electrons is the insulator's conduction edge less the channel's. By our own rule, the glass's valence edge passes over one filled level for every 20 anions, which in oxides usually puts it 0.2 to 0.7 eV under the highest, and with nitrogen can put it further. Its conduction edge passes over up to as many empty levels that are spread over fewer than ten atoms.", "run_times": ["r²SCAN and HSE06 on the channel's crystal (4 atoms): 11 s on 16 vCPUs (Intel Xeon).", "melt, quench and vibrations of the glass with PET-MAD, 6 runs (102 atoms): 1,533 to 1,703 s each on 4 vCPUs (AMD EPYC).", "r²SCAN relaxation of the glass in the DFT code, 6 runs (102 atoms): 271 to 496 s each on 16 vCPUs (AMD EPYC, Intel Xeon).", "levels of the glass in the DFT code, once with HSE06 and twice with dielectric-dependent PBE0, 6 runs (102 atoms): 257 to 975 s each on 16 vCPUs (AMD EPYC, Intel Xeon).", "melt and quench of the insulator on the channel with PET-MAD, 10 runs (285 atoms): 601 to 1,487 s each on 16 vCPUs (AMD EPYC, Intel Xeon).", "r²SCAN relaxation of the stack in the DFT code, 10 runs (375 atoms): 484 to 1,054 s each on 16 vCPUs (AMD EPYC, Intel Xeon)."]}